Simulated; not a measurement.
{"film": "amorphous In–Ga–Zn oxide (In:Ga:Zn = 1:1:2)", "defect": "one added H", "series": "Added H atoms in amorphous In–Ga–Zn oxide (In:Ga:Zn = 1:1:2), from site to site", "method": "Plane-wave PAW DFT in our DFT code, at the one k-point (¼, ¼, ¼) and at the film's own fixed lattice. r²SCAN found the structures, with the middle of a smooth cutoff at 330 eV in the searches and then at 540 eV. HSE06, DD-PBE0 and HISS are single points at those structures, at 510 eV. DD-PBE0 has 1/ε∞ = 0.28 of exact exchange, by the film's calculated ε∞, and HISS is a double range-separated hybrid. An even number of electrons was relaxed without spin, and then tested for a lower magnetic state in r²SCAN, but in the hybrids only at saddles with a narrow gap. \"HSE06, relaxed\" is no single point, but has each structure converged again in HSE06. At each charge DFT relaxed starting structures about the site, and for a full shell that stayed there a learned potential proposed more. The lowest form at the site was taken, which needn't be the lowest in the cell. Where hops were searched, it then settled, step by step, into any lower minimum that it reaches with its electrons kept, either over less than 0.2 eV or, if that minimum is no hop away, by a way no higher than its lowest hop. Values are for the settled form unless they say otherwise. H was searched throughout one sphere, of radius 3.5 Å about an O, so its forms lie at different places. At +1 it's a hydroxyl. At −1 it was searched as H⁻ on metal, and separately as a hydroxyl beside two electrons that metals trap within 4.2 Å of the H, and a level takes the lower of those in each method unless it says otherwise. That second search mostly began by drawing two metals together as the O between them made way. It had no learned potential, hops or settling, so how fast its form arises is unknown, and charge 0 wasn't started from it. A formation energy has the Fermi level at the conduction edge, counts O from ½O₂ and H from ½H₂ at rest, and has Kumagai and Oba's correction for a charge's images. A level (q/q′) is the Fermi level at which those charges tie. Levels are counted from the same method's conduction edge in the perfect cell, with its atoms at rest, so a negative one is in the gap and a positive one in the band. That edge is at Γ, from a 2×2×2 mesh. Electrons that spread over more than a quarter of the atoms are the band's, and give no value. Atoms' shares and charges, lengths and harmonic wavenumbers are r²SCAN's. A free energy adds the ideal gas and three modes for each atom that comes or goes, and no other change in the film's vibrations or edges. To see whether the glass itself had relaxed, each full shell's form was undone, with any missing O put back in the best of up to 25 holes. A form one hop away wasn't, and may include such a gain. It's the end of one of the lowest few hops, and others may end lower. In, Ga and Zn count as bonded to O within 2.65, 2.35 and 2.5 Å, and to H within 2.45, 2.2 and 2.25. A bond to O is broken or made if it passes that by 0.15 Å on both sides. Coordinates are in Å from the O, the vacant site, the H or the middle of two H.", "film's_making": "The film is modelled by 8 cubic, periodic and stoichiometric cells of 162 atoms, with no surface and no hydrogen of their own. A learned potential cooled each from a melt, at 30 K/ps from 1,900 to 700 K, at no pressure. Most compositions were cooled more slowly, but those like this one then tend to crystallise. r²SCAN relaxed the cells to zero pressure, though a cube keeps a shear stress of about 1 GPa, and aged them: it put a vacancy (neutral, and +2) or a proton at each O, or a hydride beside each metal atom, relaxed, undid that and relaxed again, and kept any form that was over 0.04 eV lower with no O–O or metal–metal bond. A wider search can still find lower ones. A sputtered or ALD film isn't made so, and its structure may differ.", "known_errors": "At 34 sites r²SCAN's search was repeated with twice the effort and another seed. Of their 60 forms, 49 kept their energy within 0.05 eV. Seven came out lower, by up to 0.4 eV (about 30% of r²SCAN's gap), and four higher, by up to 0.75. Forms in five compositions were relaxed again in cells eight times as large, in r²SCAN at the lower cutoff and with no new search. Some bare vacancies then gave their electrons to the band, and fell by 0.4 to 1.5 eV (30% of r²SCAN's gap or more), so the small cell can hold forms that a film wouldn't. They were all three neutral ones whose filled level lay within 0.3 eV of the conduction edge, three of 13 from there to 0.7, and seven of nine at +1 within 0.6, but none of 13 deeper forms. With electrons kept at the defect, 39 levels moved by 0.05 eV (root mean square; 4% of that gap), and 81 formation energies by 0.06, but 20 others, in which more than five atoms move over 0.5 Å, by 0.18 (15%). At the same structures, 16 r²SCAN levels differed in VASP by 0.04 eV, and 40 formation energies by 0.07 (root mean squares; 3 and 5% of the gap). From each method's conduction edge, 29 levels lay on average 0.57 eV higher in r²SCAN than in the RPA with G₀W₀'s edge, and 0.40 higher in HSE06 (19 and 14% of G₀W₀'s gap). DD-PBE0's and HISS's differed from the RPA's by 2 and 5% of it (root mean squares), though their gaps are 17% wider. Those tests were made before the hydroxyl was searched at −1. With about twice the starts its energy stayed within 0.05 eV at 17 of 24 sites, fell at six, by up to 0.3 eV (about 25% of r²SCAN's gap), and rose at one, by 0.4. A site then also starts from the whole cell's other minima, which lowered about one in eight, by a median of 0.3 eV and up to 1.2. Others may be missed by as much. In cells eight times as large, 20 forms with two electrons trapped beside one H were relaxed again too. Five of the nine whose filled level lay over r²SCAN's conduction edge or within 0.3 eV of it gave them to the band, but none of 11 deeper ones. With their electrons kept, their levels moved by 0.05 eV (root mean square; 3% of r²SCAN's gap). With the hydroxyl, 13 r²SCAN levels differed in VASP by 0.02 eV (2% of the gap), and 11 lay on average 0.57 eV over the RPA's, HSE06's 0.36 over, DD-PBE0's 0.04 under and HISS's 0.06 over (19, 12, 1 and 2% of G₀W₀'s gap). The correction for images puts its whole charge at the H, which by a model of two point charges lowers its level by about 0.02 eV.", "lab_check": "We found no measured thermodynamic level or formation energy of this defect in an amorphous film, so those and their trends with composition are unchecked. r²SCAN and HSE06 make H a shallow donor in crystalline ZnO, In₂O₃ and β-Ga₂O₃, as H or muonium is observed to be, while DD-PBE0 and HISS put its (+1/−1) level 0.3 eV under β-Ga₂O₃'s conduction edge. In dense amorphous InGaZnO₄ each method makes the lowest H⁺ stabler than the lowest H⁻ up to the conduction edge, in all eight cells, and in HSE06 no neutral atom was stable at any of 58 sites, as measured carriers and muons imply. A hydroxyl beside two trapped electrons, which was searched after that check, is stabler than the cell's lowest H⁺ at the edge in one of them in DD-PBE0 and HISS, and in none in r²SCAN or HSE06. With no bar set, H⁻'s filled level there (at the 50 or so sites where it stood out from the valence band) was on average 27% shallower in HSE06 than a measured state that grows with H but may be OH's, and 3 to 6% deeper in HISS and DD-PBE0. Five of hydrogen's harmonic wavenumbers in crystalline ZnO and In₂O₃ were 5.3% from measured ones in r²SCAN (root mean square, with the stretches' anharmonicity taken out), which just misses our bar of 5%. HSE06's gap of amorphous InGaZnO₄ is 21% under measured ones, and DD-PBE0's and HISS's are 8 to 9% over.", "cell": {"atoms": "In18 Ga18 Zn36 O90", "side_Å": 12.8, "film's_density_g/cm³": 5.67}, "site": "cell 6, site 122, an O that was chosen at random, apart from its cell's others", "cell's_gap_eV": {"r²SCAN": 1.37, "HSE06": 2.51, "DD-PBE0": 3.5, "HISS": 3.43, "HSE06, relaxed": 2.55}, "calculated_static_permittivity_in_the_correction": 11.5, "charges": [{"charge": "+1", "starting_structures": "52, of which 7 went to another place or bonding", "hydrogen_is": "a hydroxyl", "hydrogen": [{"nearest_O_Å": 0.967, "next_O_Å": 2.74, "between_those_O_Å": 2.96, "nearest_O's_metals": "Zn at 1.94 Å (4 O), Zn at 2.14 Å (5 O), Zn at 2.16 Å (4 O)", "Bader_charge_e": 0.57}], "from_the_chosen_site_Å": 3.43, "film's_change": {"furthest_move": "Zn by 1.06 Å", "move_over_0.5_Å": "2 Zn and 1 O", "bonds_broken": "3 Zn–O", "bonds_made": "3 Zn–O"}, "atoms_within_3.5_Å_xyz": "H 0.00 0.00 0.00; O -0.60 -0.50 -0.58; Zn -0.76 -2.36 -0.07; Zn 0.10 -0.04 -2.57; Zn -2.60 0.09 -0.11; O -2.05 1.13 1.43; O 2.64 -0.03 0.82; Zn -0.90 0.27 2.76; O 1.94 2.18 -0.62; Zn 2.77 0.43 -1.07; O 1.93 -0.62 -2.41; O 0.77 1.45 2.75; O -0.34 1.89 -2.58; In 2.11 -1.91 1.69; O 0.81 -3.23 0.67; In 2.11 2.29 1.40; O 0.38 -1.25 3.19; Zn -1.80 2.93 0.36", "H's_wavenumbers_cm⁻¹": [3718, 852, 649], "formation_energy_eV": {"r²SCAN": -1.06, "HSE06": -0.85, "DD-PBE0": -0.46, "HISS": -0.59, "HSE06, relaxed": -0.83}, "of_which_the_images'_correction_in_r²SCAN_eV": 0.12, "to_add_for_a_free_energy_eV": {"for its H, against 0.05 bar of H₂": {"100 °C": 0.44}}}, {"charge": "0", "searched_without": "any start from the hydroxyl beside trapped electrons, which with one electron may be a form too, and the lowest", "starting_structures": "2, of which 2 gave electrons to the conduction band", "no_form": "r²SCAN found none here, and the hybrids weren't tried."}, {"charge": "−1", "searched_as": "H⁻ on metal", "starting_structures": "45, of which 20 went to another place or bonding and 2 gave electrons to the conduction band", "hydrogen_is": "H on metal", "hydrogen": [{"nearest_O_Å": 2.528, "its_metals": "Zn at 1.64 Å (3 O), Zn at 1.85 Å (4 O)", "Bader_charge_e": -0.43}], "from_the_chosen_site_Å": 3.54, "film's_change": {"furthest_move": "Zn by 0.98 Å", "move_over_0.5_Å": "1 Zn and 1 O", "bonds_broken": "1 Zn–O"}, "atoms_within_3.5_Å_xyz": "H 0.00 0.00 0.00; Zn -1.25 -0.11 1.06; Zn 1.43 0.62 1.01; O -0.02 1.09 2.28; Zn 1.45 -1.90 -1.00; O 2.52 -0.43 -0.52; O -0.24 -1.80 -1.92; O -0.13 1.31 -2.44; Ga -1.04 -0.30 -2.60; O -2.19 -1.82 0.52; O 1.94 -0.69 2.38; Zn -1.05 -2.98 -0.55; O 2.68 2.08 0.21; O 0.79 -3.34 0.23; O -2.73 0.86 1.91; Ga 2.95 1.17 -1.47", "H's_wavenumbers_cm⁻¹": [1493, 1006, 483], "highest_filled_Kohn–Sham_level_with_over_8%_on_H,_where_near_or_over_the_valence_edge_eV": {"r²SCAN": -1.2, "HSE06": -2.22, "DD-PBE0": -3.19, "HISS": -3.03, "HSE06, relaxed": -2.28}, "formation_energy_eV": {"r²SCAN": 0.75, "HSE06": 0.55, "DD-PBE0": 0.12, "HISS": 0.13, "HSE06, relaxed": 0.51}, "of_which_the_images'_correction_in_r²SCAN_eV": 0.11, "to_add_for_a_free_energy_eV": {"for its H, against 0.05 bar of H₂": {"100 °C": 0.3}}}, {"charge": "−1", "searched_as": "a hydroxyl beside two trapped electrons", "starting_structures": "98, of which 42 gave electrons to the conduction band, 22 went to another place or bonding and 7 trapped their charge elsewhere in the film", "hydrogen_is": "a hydroxyl", "hydrogen": [{"nearest_O_Å": 0.966, "next_O_Å": 2.62, "between_those_O_Å": 3.27, "nearest_O's_metals": "Zn at 1.91 Å (4 O), Zn at 2.05 Å (5 O)", "Bader_charge_e": 0.58}], "trapped_electrons": {"of_the_highest_filled_level": "In with 3 O has 26% (and gains 0.85 e), In with 5 O has 9% (and gains 0.25 e)", "closest_of_those_metals": "In–In at 2.87 Å, against 3.24 in the perfect film"}, "from_the_chosen_site_Å": 2.86, "film's_change": {"furthest_move": "O by 1.57 Å", "move_over_0.5_Å": "2 O and 1 In", "bonds_broken": "3 In–O", "bonds_made": "1 In–O"}, "atoms_within_3.5_Å_xyz": "H 0.00 0.00 0.00; O 0.51 -0.59 0.57; Zn 2.32 -0.06 0.88; Zn -0.74 -1.60 1.85; O 0.59 0.61 -2.47; O -1.98 0.10 2.05; Ga -0.34 -0.99 -2.69; O -2.04 -0.60 -2.15; O -1.06 2.80 -1.01; O -1.56 -2.75 0.45; O 0.49 -2.47 -1.99; In -3.02 -1.56 -0.49; Ga -0.14 2.32 -2.55", "H's_wavenumbers_cm⁻¹": [3741, 896, 498], "trapped_electrons'_Kohn–Sham_level_eV": {"r²SCAN": -0.38, "HSE06": -0.99, "DD-PBE0": -1.86, "HISS": -1.49, "HSE06, relaxed": -1.03}, "formation_energy_eV": {"r²SCAN": 0.37, "HSE06": 0.06, "DD-PBE0": -0.34, "HISS": -0.21, "HSE06, relaxed": 0.03}, "of_which_the_images'_correction_in_r²SCAN_eV": 0.1, "to_add_for_a_free_energy_eV": {"for its H, against 0.05 bar of H₂": {"100 °C": 0.43}}, "relaxed_at_+1,_in_r²SCAN_at_the_lower_cutoff": {"over_the_form_given_at_+1_eV": 0.81, "film's_furthest_atom_from_its_first_place_Å": 0.66}}], "level_(+1/−1)_from_the_conduction_edge_eV": {"r²SCAN": 0.72, "HSE06": 0.46, "DD-PBE0": 0.06, "HISS": 0.19, "HSE06, relaxed": 0.43}, "that_level_with_each_form_at_−1_eV": {"searched as H⁻ on metal": {"r²SCAN": 0.9, "HSE06": 0.7, "DD-PBE0": 0.29, "HISS": 0.36, "HSE06, relaxed": 0.67}, "searched as a hydroxyl beside two trapped electrons": {"r²SCAN": 0.72, "HSE06": 0.46, "DD-PBE0": 0.06, "HISS": 0.19, "HSE06, relaxed": 0.43}}, "stable_charge_at_the_conduction_edge,_before_any_hop": {"r²SCAN": "+1", "HSE06": "+1", "DD-PBE0": "+1", "HISS": "+1", "HSE06, relaxed": "+1"}, "those_methods_agree_on_it": true, "notes": ["At charge +1, the film doesn't go back once the defect is undone, but in r²SCAN stays 0.06 eV over where it began.", "In the first form at −1, it settled outside the places or the bonding that were searched, and the values are for where it went.", "In the second form at −1, a start whose charge was trapped further off, and so doesn't count as this defect's, lay 0.5 eV lower in the search."], "note_on_the_runs": "A run of rough relaxations has up to four, with the time of all and the steps of the longest.", "run_times": ["rough r²SCAN relaxations of a search, in our DFT code, 33 runs (162 to 163 atoms): 41 to 637 s each on 8 vCPUs (AMD EPYC, Intel Xeon).", "relaxations with a learned potential, and not DFT, 2 runs (163 atoms): 4 to 5 s each on one shared H100.", "r²SCAN relaxation and single point, in our DFT code, 4 runs (162 to 163 atoms): 202 to 270 s each on 8 vCPUs (AMD EPYC).", "single points in HSE06, DD-PBE0, HISS, with the search for lower states, in our DFT code, 3 runs (162 to 163 atoms): 41 to 49 s each on one H200.", "HSE06 relaxation and single point, in our DFT code, 3 runs (162 to 163 atoms): 19 to 20 s each on one H200.", "r²SCAN force constants by finite differences, in our DFT code, 3 runs (163 atoms): 232 to 923 s each on 8 vCPUs (AMD EPYC, Intel Xeon).", "the molecule H₂ in each method, in our DFT code (2 atoms): 43 s on one H200.", "rough r²SCAN relaxations of a search, in our DFT code, 27 runs (162 to 163 atoms): 122 to 2,403 s each on 4 vCPUs (AMD EPYC, Intel Xeon).", "single points in HSE06, DD-PBE0, HISS, with the search for lower states, in our DFT code (163 atoms): 48 s on one H100.", "HSE06 relaxation and single point, in our DFT code (163 atoms): 36 s on one H100.", "r²SCAN relaxation and single point, in our DFT code (162 atoms): 12 s on one H200.", "single points in r²SCAN, HSE06, DD-PBE0, HISS, with the search for lower states, in our DFT code (162 atoms): 113 s on one H200.", "single points in HSE06, with the search for lower states, in our DFT code (162 atoms): 34 s on one H200."]}